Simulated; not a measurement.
{"formula": "Ba2YScO5", "space_group": "Cmc2_1", "property": "spin–orbit splittings at the band edges", "method": {"name": "r²SCAN with spin–orbit coupling", "program": "dft", "known_error": "In our tests on 11 semiconductors with no atom heavier than tellurium, r²SCAN's split-off energies were typically 5% under the measured ones (in Carrier and Wei, arXiv:cond-mat/0403409), while its gaps are usually too narrow, and its spin splittings have had only one test against measurement (Sakano et al., arXiv:1205.3005)."}, "notes": ["The bands, and so the gap, were made self-consistent with spin–orbit coupling, with no atom moved.", "Coordinates of k are in the reciprocal axes of the conventional cell.", "The remaining notes are on the crystal's structure and ground state.", "The gap in r²SCAN is typically 20 to 30% too narrow, by our tests."], "structure": {"cell": {"a": 3.592, "b": 14.091, "c": 11.772}, "sites": [["Ba", "4a", 0, 0.0973, 0], ["Ba", "4a", 0, 0.1484, 0.3824], ["Y", "4a", 0, 0.2147, 0.6642], ["Sc", "4a", 0, 0.4754, 0.23], ["O", "4a", 0, 0.0504, 0.6549], ["O", "4a", 0, 0.2772, 0.0373], ["O", "4a", 0, 0.3215, 0.2793], ["O", "4a", 0, 0.375, 0.686], ["O", "4a", 0, 0.4906, 0.8917]], "relaxed_in": "r²SCAN", "starting_structure": "a calculated one from the Alexandria database"}, "values": {"r²SCAN_gap_without_the_coupling_eV": 3.7, "r²SCAN_gap_with_the_coupling_eV": 3.7, "valence_top_at": "near k = (0, 0.08, 0)", "conduction_bottom_at": "zone-boundary point k = (0, 1, 0)", "valence_spin_splitting_meV": 3, "valence_spin_splitting_coefficient_α_eV_Å": "under 0.05", "conduction_spin_splitting_meV": 0, "conduction_spin_splitting_coefficient_α_eV_Å": "under 0.05"}, "ground_state": {"method": "r²SCAN", "program": "dft", "energy_above_hull_meV_per_atom": 56, "magnetic_order": "none"}, "notes_on_the_results": {"notes": ["Without the coupling, neither edge is a threefold level that lies clear of the other bands, so no split-off energy is given.", "Spins at the valence edge: the band's two branches lie 3.2 meV apart. The edge lies 0.037 Å⁻¹ from Γ, where time reversal makes them meet, and under 1 meV higher than the band there. Near Γ they have no splitting that is linear in k, or one with a coefficient under 0.05 eV Å. The fit gives about 0.043, which is too small to be resolved here.", "Spins at the conduction edge: the band's two branches lie within 1 meV of each other. Near the zone-boundary point k = (0, 1, 0) they have no splitting that is linear in k, or one with a coefficient under 0.05 eV Å. The fit gives about 0.020, which is too small to be resolved here."]}, "run_times": {"this_property": ["r²SCAN+SOC single point with band energies (18 atoms, 40 k-points, with a search for the band edges over many further k-points): 1.8 min on 16 vCPUs (AMD EPYC)."]}}